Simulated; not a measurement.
{"material": "amorphous SiO₂/largely crystalline HfO₂ with an oxide layer of Ba, at 3.6×10¹⁴ cations/cm²", "family": "thinner and thicker dipole layers between amorphous silica and largely crystalline hafnia", "design": {"dopant": "Ba", "codopant": null, "share": 50, "cations": 4}, "added_cations_1e14_per_cm2": {"Ba": 3.63}, "method": "Learned potentials made this structure. NEP89 quenched the two films, and PET-MAD relaxed them, and then, with every mass set to 25 u, melted the middle of the stack at 5000 K, held it at 3200 K for 4.5 ps, cooled it to 1400 K in 9 ps and then to 100 K, and relaxed it. r²SCAN at 500 eV (PAW, Γ point, dipole correction) then relaxed it for up to 12 steps, towards 0.12 eV/Å. Atoms tagged 0 stayed where the potentials put them, and those tagged 2 moved as one body. The undoped stacks' and crystalline oxides' values were calculated beforehand in the DFT code, with the same PAW files. A threshold shift is the vacuum step of a blank, which is the same stack with a layer of HfO₂, less this stack's. The blank's layer has as many cations as this one. What HSE06 adds to the blank is taken from a blank with eight. No cell was tested for whether bonds still join the silica to the hafnia.", "check_against_measurements": "At this dose the method failed its check. With La, Al and Y, mean shifts from the blank were 0.165 V off, where predicting no shift gives 0.166, though the three came out in the measured order. From the stack with no layer, which wasn't the check's zero, they were 0.05 V off. The measured values were interpolated or scaled from other doses, and the other elements and quantities are unchecked at this one. No measured shift was compared for Ba.", "limits": "There is no silicon channel, gate metal or fixed charge, and the layer was put at the interface by hand. The potentials have no explicit long-range electrostatics. PET-MAD's energies favour large dipoles more than r²SCAN's do, so it probably exaggerates differences between layers. The slab's free faces can set its gap. The melt's height is fixed by an assumed volume for each oxide, which the added thickness mostly repeats.", "note": "This is one small glass. Its step scatters from glass to glass by 0.6 to 1.2 V, depending on the layer, so only the mean of many is a prediction. A state's shares are as the DFT code divides it among the atoms, and another division would give other shares.", "zero_of_the_shifts": "The blank only adds HfO₂ to HfO₂, which should shift nothing, yet its vacuum step lies 0.21 ± 0.05 V from that of the stack with no layer, for an unknown cause. So the zero of these shifts is unsure by about that much, and those from the blank were mostly more negative than the measured ones.", "threshold_shift_of_all_cells_V": {"mean": -0.871, "standard_error": 0.087, "cells": 127, "mean_from_the_stack_with_no_layer": -0.658}, "r2SCAN": {"vacuum_step_hafnia_less_silica_eV": 0.559, "slab_gap_eV": 4.178, "highest_filled_state_shares": {"Si": 0.02, "O": 0.95, "Hf": 0.02, "Ba": 0.01}, "lowest_empty_state_shares": {"Si": 0.24, "O": 0.68, "Hf": 0.04, "Ba": 0.03}, "threshold_shift_V": -1.058, "largest_force_left_eV_per_angstrom": 0.078, "dopants": {"Ba": {"effective_coordination_number": 6.69, "oxygen_bond_angstrom": 2.753, "share_of_its_oxygens_on_Si": 0.54, "share_of_its_oxygens_on_Hf": 0.71}}, "Si_O_Si_bridges": 44, "oxygens_on_one_Si": 9, "O_O_bonds": 0}, "structure_from_the_learned_potentials": {"cell_angstrom": [10.5, 10.5, 29.0], "elements": "Si O O Si Si Si Si O O Si Si O Si O O O O O O Si O O Si O O O O Si O Si O Si O O O O O O Si O O O Si O Si O Si Si O Si O Si Si O O Si O O O O O O O Si O Si O O O O O O O O O O Hf O O O O O O Hf Hf O Hf Hf Hf Hf O Hf O O Hf Hf Hf O O O O O O Hf Hf O O O O O O O Hf O O Hf O O O O O Hf O Hf O O O O O O O Hf O Hf O Hf Hf O O O Hf O Hf Hf Ba O Ba O O O Ba Ba", "tags": "11100111110010101000110110011010100010101011100001110010100110110111010111121121121111111211121121112122112111212211122121112212122112112111221111111111", "positions_angstrom": [[10.419, 1.923, 12.027], [4.207, 4.141, 10.801], [1.513, 9.472, 14.287], [3.596, 3.694, 6.664], [5.059, 10.08, 8.484], [7.119, 5.063, 12.133], [1.605, 5.527, 13.022], [0.144, 9.003, 12.0], [10.172, 2.334, 13.553], [1.478, 8.626, 12.897], [6.963, 6.134, 8.251], [6.933, 4.547, 8.542], [9.522, 9.831, 11.159], [4.485, 0.013, 5.274], [5.54, 5.313, 12.441], [4.47, 0.942, 7.788], [1.309, 1.096, 11.709], [0.477, 1.61, 7.931], [4.698, 9.013, 7.336], [1.615, 8.083, 7.123], [3.182, 5.274, 13.015], [10.093, 5.612, 9.438], [4.222, 6.594, 6.617], [10.197, 3.173, 10.997], [7.471, 3.906, 10.976], [10.227, 4.294, 7.273], [6.672, 10.283, 8.65], [4.2, 9.327, 11.38], [3.028, 2.762, 12.509], [5.058, 1.201, 6.27], [7.731, 4.658, 13.565], [3.952, 9.093, 5.872], [10.007, 10.298, 9.713], [4.401, 7.62, 5.336], [2.312, 8.982, 5.914], [0.42, 6.954, 7.05], [1.226, 7.087, 13.349], [8.428, 6.353, 7.549], [4.258, 3.062, 9.621], [5.656, 6.439, 7.359], [2.863, 8.605, 11.98], [4.059, 3.789, 8.212], [2.871, 1.519, 11.518], [3.221, 1.858, 9.988], [7.127, 3.249, 9.472], [4.502, 2.638, 5.82], [7.608, 0.792, 7.752], [0.862, 3.185, 7.748], [8.03, 2.126, 8.623], [6.995, 7.845, 10.977], [4.719, 9.714, 17.525], [0.431, 4.477, 10.294], [9.959, 5.845, 7.789], [2.048, 3.235, 6.648], [8.142, 8.99, 11.08], [10.395, 0.1, 8.185], [6.797, 7.188, 9.508], [1.39, 3.783, 9.175], [3.802, 5.15, 6.016], [4.239, 9.623, 9.791], [3.956, 0.347, 12.033], [8.996, 0.065, 7.322], [0.845, 4.72, 14.16], [4.178, 4.099, 12.46], [0.916, 9.347, 7.924], [6.699, 10.118, 15.612], [5.759, 2.422, 9.706], [5.604, 8.5, 11.612], [6.688, 1.162, 6.435], [1.109, 5.274, 11.493], [2.917, 7.122, 7.532], [7.644, 6.599, 11.829], [4.215, 10.204, 19.917], [1.728, 3.518, 19.087], [5.038, 3.349, 13.695], [6.984, 0.279, 23.726], [10.359, 3.353, 15.313], [2.673, 8.093, 16.69], [8.914, 6.055, 22.086], [6.433, 6.129, 20.833], [3.46, 7.688, 20.059], [10.178, 4.015, 21.345], [9.719, 5.035, 16.203], [8.826, 1.038, 17.705], [8.677, 8.124, 18.132], [9.543, 2.513, 18.864], [2.475, 1.996, 17.926], [5.906, 5.865, 18.926], [0.429, 2.391, 20.391], [5.512, 5.855, 22.596], [6.829, 1.327, 18.59], [5.808, 2.316, 20.787], [10.172, 0.364, 16.465], [3.825, 9.447, 22.554], [6.048, 9.979, 18.952], [0.065, 5.922, 20.778], [7.851, 7.633, 21.38], [4.353, 2.388, 19.366], [7.763, 6.286, 17.934], [6.792, 3.947, 18.84], [6.896, 4.857, 23.57], [6.299, 1.212, 15.938], [0.616, 7.556, 21.85], [5.744, 9.898, 22.536], [3.08, 8.97, 18.601], [6.992, 8.332, 19.59], [7.658, 2.722, 21.637], [9.976, 8.005, 16.619], [5.3, 9.484, 15.026], [4.108, 5.025, 18.903], [2.236, 2.518, 21.471], [10.175, 5.313, 18.889], [2.988, 0.59, 21.299], [6.31, 7.926, 22.706], [9.164, 10.006, 19.022], [4.688, 7.815, 16.055], [6.405, 4.189, 16.268], [6.63, 0.311, 20.919], [4.87, 4.142, 21.573], [9.433, 7.577, 19.956], [3.758, 6.587, 23.098], [3.165, 4.141, 20.442], [1.714, 0.9, 19.561], [0.964, 9.382, 16.347], [8.793, 9.313, 21.997], [10.137, 0.847, 21.441], [5.111, 7.296, 17.856], [9.149, 2.442, 23.676], [1.083, 8.834, 18.787], [2.085, 5.681, 21.064], [4.705, 1.333, 22.123], [8.746, 4.438, 17.851], [7.832, 10.017, 14.508], [8.426, 0.971, 22.557], [4.018, 5.962, 15.526], [10.481, 9.357, 20.633], [8.551, 4.098, 22.771], [7.355, 9.569, 17.1], [6.379, 6.961, 15.116], [3.966, 2.636, 16.757], [2.708, 7.714, 21.854], [1.703, 9.645, 21.602], [5.8, 2.693, 17.404], [5.642, 5.156, 14.75], [1.896, 5.574, 17.154], [1.331, 2.844, 16.45], [8.836, 7.105, 14.418], [9.226, 0.792, 11.843], [2.341, 0.199, 17.04], [8.702, 2.702, 16.432], [7.442, 1.929, 13.615], [3.619, 1.074, 14.759]]}, "structure_after_r2SCAN": {"cell_angstrom": [10.5, 10.5, 29.0], "elements": "Si O O Si Si Si Si O O Si Si O Si O O O O O O Si O O Si O O O O Si O Si O Si O O O O O O Si O O O Si O Si O Si Si O Si O Si Si O O Si O O O O O O O Si O Si O O O O O O O O O O Hf O O O O O O Hf Hf O Hf Hf Hf Hf O Hf O O Hf Hf Hf O O O O O O Hf Hf O O O O O O O Hf O O Hf O O O O O Hf O Hf O O O O O O O Hf O Hf O Hf Hf O O O Hf O Hf Hf Ba O Ba O O O Ba Ba", "tags": "11100111110010101000110110011010100010101011100001110010100110110111010111121121121111111211121121112122112111212211122121112212122112112111221111111111", "positions_angstrom": [[10.563, 1.948, 12.08], [4.259, 4.19, 10.787], [1.778, 9.508, 14.24], [3.596, 3.694, 6.664], [5.059, 10.08, 8.484], [7.248, 5.092, 12.09], [1.733, 5.563, 12.936], [0.245, 9.051, 12.022], [10.365, 2.258, 13.633], [1.606, 8.653, 12.875], [6.963, 6.134, 8.251], [6.933, 4.547, 8.542], [9.609, 9.869, 11.187], [4.485, 0.013, 5.274], [5.669, 5.345, 12.37], [4.47, 0.942, 7.788], [1.429, 1.118, 11.717], [0.477, 1.61, 7.931], [4.698, 9.013, 7.336], [1.615, 8.083, 7.123], [3.306, 5.285, 13.04], [10.11, 5.616, 9.436], [4.222, 6.594, 6.617], [10.326, 3.262, 11.128], [7.569, 3.905, 10.944], [10.227, 4.294, 7.273], [6.672, 10.283, 8.65], [4.289, 9.326, 11.364], [3.203, 2.764, 12.526], [5.058, 1.201, 6.27], [7.894, 4.682, 13.495], [3.952, 9.093, 5.872], [10.06, 10.303, 9.717], [4.401, 7.62, 5.336], [2.312, 8.982, 5.914], [0.42, 6.954, 7.05], [1.354, 7.112, 13.323], [8.428, 6.353, 7.549], [4.29, 3.091, 9.631], [5.656, 6.439, 7.359], [2.952, 8.596, 11.917], [4.059, 3.789, 8.212], [2.987, 1.529, 11.543], [3.275, 1.879, 10.0], [7.156, 3.257, 9.474], [4.502, 2.638, 5.82], [7.608, 0.792, 7.752], [0.862, 3.185, 7.748], [8.03, 2.126, 8.623], [7.099, 7.865, 10.962], [5.132, 9.618, 17.596], [0.502, 4.528, 10.308], [9.959, 5.845, 7.789], [2.048, 3.235, 6.648], [8.229, 9.03, 11.074], [10.395, 0.1, 8.185], [6.838, 7.21, 9.49], [1.39, 3.783, 9.175], [3.802, 5.15, 6.016], [4.255, 9.608, 9.777], [4.075, 0.344, 12.016], [8.996, 0.065, 7.322], [0.872, 4.686, 13.927], [4.322, 4.139, 12.452], [0.916, 9.347, 7.924], [7.164, 10.204, 15.625], [5.785, 2.439, 9.706], [5.704, 8.527, 11.58], [6.688, 1.162, 6.435], [1.315, 5.394, 11.367], [2.917, 7.122, 7.532], [7.782, 6.615, 11.762], [4.78, 10.343, 19.923], [2.255, 3.566, 19.094], [5.222, 3.405, 13.668], [7.526, 0.341, 23.718], [10.729, 3.357, 15.328], [3.065, 8.265, 16.751], [9.456, 6.118, 22.078], [6.974, 6.195, 20.825], [3.771, 7.912, 19.946], [10.72, 4.077, 21.336], [10.255, 5.074, 16.246], [9.28, 1.135, 17.786], [9.258, 8.236, 18.147], [10.114, 2.578, 18.89], [2.944, 2.135, 17.835], [6.5, 5.943, 18.89], [0.988, 2.482, 20.429], [6.054, 5.918, 22.587], [7.271, 1.408, 18.609], [6.356, 2.353, 20.753], [10.604, 0.493, 16.508], [4.366, 9.509, 22.546], [6.552, 9.998, 18.938], [0.613, 5.995, 20.805], [8.393, 7.696, 21.372], [4.896, 2.544, 19.344], [8.408, 6.363, 17.968], [7.363, 4.04, 18.79], [7.438, 4.919, 23.562], [6.746, 1.292, 15.965], [1.158, 7.619, 21.842], [6.286, 9.96, 22.527], [3.361, 9.363, 18.633], [7.496, 8.358, 19.578], [8.2, 2.784, 21.628], [10.366, 8.087, 16.494], [5.737, 9.602, 15.077], [4.662, 5.178, 18.917], [2.778, 2.581, 21.462], [10.773, 5.394, 18.92], [3.53, 0.653, 21.29], [6.852, 7.988, 22.698], [9.544, 10.116, 19.101], [5.065, 7.928, 16.067], [6.722, 4.334, 16.217], [7.172, 0.373, 20.91], [5.412, 4.205, 21.564], [9.968, 7.64, 19.976], [4.3, 6.649, 23.09], [3.747, 4.219, 20.415], [2.375, 0.876, 19.488], [1.337, 9.457, 16.306], [9.335, 9.375, 21.989], [10.679, 0.909, 21.433], [5.916, 7.247, 17.608], [9.691, 2.505, 23.667], [1.324, 8.982, 18.641], [2.627, 5.744, 21.055], [5.246, 1.395, 22.114], [9.322, 4.523, 17.917], [8.255, 10.115, 14.487], [8.968, 1.034, 22.548], [4.273, 6.085, 15.548], [10.979, 9.424, 20.674], [9.092, 4.16, 22.763], [7.823, 9.66, 17.104], [6.602, 7.028, 14.864], [4.459, 2.697, 16.725], [3.25, 7.776, 21.845], [2.245, 9.708, 21.594], [6.3, 2.804, 17.381], [5.832, 5.234, 14.727], [2.348, 5.75, 17.258], [1.813, 2.966, 16.355], [9.112, 7.018, 14.454], [9.346, 0.857, 11.822], [2.766, 0.34, 16.948], [9.076, 2.818, 16.518], [7.67, 2.027, 13.616], [4.041, 1.132, 14.737]]}, "run_times": ["melt and quench of 2 cells with the learned potential PET-MAD, 64 runs (152 atoms): 2,449 to 5,325 s each on 4 vCPUs (AMD EPYC, Intel Xeon).", "r²SCAN relaxation, 127 runs (152 atoms): 85 to 1,193 s each on 16 vCPUs (AMD EPYC, Intel Xeon).", "HSE06 single point, 4 runs (152 atoms): 328 to 542 s each on 16 vCPUs (AMD EPYC)."]}